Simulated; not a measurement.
{"formula": "Zr8Co3Au", "space_group": "C222", "property": "relaxed structure and formation energy", "method": {"name": "r²SCAN", "program": "our DFT code", "known_error": "On magnetic metals in our tests, it missed measured formation enthalpies by 0.08 eV per atom and volumes by 2% on average. Its competing phases and elements may have used any of our builds. Put on one zero, their energies agreed within 0.13 meV per atom in nine of ten, but about one magnetic run in fifty ended in another state."}, "notes": ["A learned potential took the relaxation's first steps, and DFT finished it. No distortion of lower symmetry was looked for, except any that an order of spins or orbitals brings, so the crystal may be unstable against one.", "The values with spin–orbit coupling rest on a further run, with no atom moved and the spins started along c. All the others leave it out. In our tests on six compounds, our DFT code and VASP differed by 0.01 eV per atom on average in the coupling's effect on the formation energy.", "The hull is built from a list of measured and predicted phases of these elements, in the same method. Most of those were relaxed by a learned potential and then loosely by DFT, which in a few left the potential's cell as it was.", "In our tests the cohesive energies of 22 transition metals missed by 0.4 eV per atom on average, and a compound carries its elements' errors in proportion.", "The states at the Fermi level are averaged over about 0.1 eV.", "A label such as Zr1 counts that element's sites, in the structure's order.", "The formation energy is relative to ω-Zr (lower in r²SCAN than its usual form), ferromagnetic fcc Co (lower in r²SCAN than its usual form) and fcc Au.", "Our list of phases has no other structure of this formula, so none was compared.", "r²SCAN puts the magnetic metals Cr, Fe and Co too low in energy beside many of their compounds, so one that has been made can seem unstable, most of all where that element is among its competing phases. In our tests, the formation energies of CoSb, Co₂P, Zr₂Co, HfCo₂, FeGe, FeSi and Cr₃Si lay about 0.1 to 0.2 eV per atom above measured ones, but those of Pt's alloys with Cr or Fe (CrPt₃, FePt, FePt₃ and Fe₃Pt) lay about as far below.", "r²SCAN can give a metal moments that are too large, or that the real one lacks, and can choose the wrong order."], "caution": "Some of these results are doubtful; see the notes after them.", "structure": {"cell": {"a": 5.492, "b": 9.151, "c": 9.171}, "sites": [["Zr", "4k", 0.25, 0.25, 0.591], ["Zr", "4k", 0.25, 0.25, 0.9214], ["Zr", "8l", 0.2445, 0.4188, 0.2353], ["Co", "2a", 0, 0, 0], ["Co", "2b", 0, 0.5, 0], ["Co", "2c", 0.5, 0, 0.5], ["Au", "2d", 0, 0, 0.5]], "relaxed_in": "r²SCAN", "before_relaxation": {"source": "a calculated one, made by putting other elements into a structure from the Materials Project or the Crystallography Open Database and relaxing it with the learned potential PET-OMat", "space_group": "C222", "cell": {"a": 5.326, "b": 9.677, "c": 8.899}, "sites": [["Zr", "4k", 0.25, 0.25, 0.5847], ["Zr", "4k", 0.25, 0.25, 0.9182], ["Zr", "8l", 0.2419, 0.4099, 0.2343], ["Co", "2a", 0, 0, 0], ["Co", "2b", 0, 0.5, 0], ["Co", "2c", 0.5, 0, 0.5], ["Au", "2d", 0, 0, 0.5]]}}, "values": {"formation_energy_eV_per_atom": -0.21, "energy_above_hull_meV_per_atom": 74, "cohesive_energy_eV_per_atom": 5.47, "band_gap_eV": 0.0, "states_at_fermi_level_per_eV_per_atom": 1.13, "unenhanced_sommerfeld_coefficient_mJ_per_K2_per_mol_of_atoms": 2.67, "density_g_per_cm3": 7.95, "volume_Å3_per_atom": 19.2, "magnetic_order": "ferrimagnetic", "kind_of_order_is_decided_in_this_method": false, "net_moment_μB_per_formula_unit": 1.0, "formation_energy_with_spin_orbit_eV_per_atom": -0.223, "band_gap_with_spin_orbit_eV": 0.0, "states_at_fermi_level_with_spin_orbit_per_eV_per_atom": 1.14, "dimensions_of_bonding": 3, "is_polar": false, "nearest_neighbours_Å": {"Zr–Co": 2.65, "Co–Au": 2.75}, "neighbours": {"Zr1": "2 Co at 2.80 Å, 2 Au at 2.80 Å and 11 Zr at 3.03 to 3.61 Å", "Zr2": "4 Co at 2.76 Å and 11 Zr at 3.03 to 3.49 Å", "Zr3": "3 Co (1 at 2.65, 1 at 2.68 and 1 at 2.87 Å), 1 Au at 2.90 Å and 11 Zr at 3.07 to 3.61 Å", "Co1 and Co2": "8 Zr at 2.65 to 2.76 Å and 2 Co at 2.75 Å", "Co3": "2 Au at 2.75 Å and 8 Zr (4 at 2.80 and 4 at 2.87 Å)", "Au": "2 Co at 2.75 Å and 8 Zr (4 at 2.80 and 4 at 2.90 Å)"}, "lowest_mixture_of_other_formulas": [{"formula": "ZrCo", "space_group": "Pm-3m", "share_of_atoms": 0.5, "formation_energy_eV_per_atom": -0.318, "structure_is_from": "the Materials Project"}, {"formula": "Zr3Au", "space_group": "Pm-3n", "share_of_atoms": 0.333, "formation_energy_eV_per_atom": -0.375, "structure_is_from": "the Materials Project"}, {"formula": "Zr", "share_of_atoms": 0.167}], "energy_above_that_mixture_meV_per_atom": 74}, "notes_on_the_results": {"notes": ["The magnetic order is undecided, since the lowest states are too close to rank with confidence."]}, "run_times": {"relaxation_and_ground_state": ["The learned potential PET-OMat, first guess at the structure, which DFT may not use (12 atoms): 7 s on 4 vCPUs (AMD EPYC).", "Our DFT code, r²SCAN single point, 6 runs (12 atoms): from 20 s (144 k-points, light settings) to 76 s (144 k-points, spin-polarised, light settings) on 4 vCPUs (AMD EPYC), summing to 5.2 min.", "Our DFT code, r²SCAN single point, 20 runs (spin-polarised): from 18 s (12 atoms, 192 k-points, light settings) to 6.7 min (48 atoms, 96 k-points) on 16 vCPUs (AMD EPYC), summing to 34 min.", "Our DFT code, r²SCAN relaxation, 3 runs (spin-polarised): from 2.7 min (12 atoms, 180 k-points, 12 steps) to 8.0 min (48 atoms, 54 k-points, 5 steps) on 16 vCPUs (AMD EPYC), summing to 16 min.", "Our DFT code, r²SCAN single point with band energies (12 atoms, 384 k-points, bands at 154 k-points, spin-polarised): 69 s on 16 vCPUs (AMD EPYC).", "Our DFT code, r²SCAN single point with density of states (12 atoms, 108 k-points, 864-point k-mesh for the density of states, spin-polarised): 35 s on 16 vCPUs (AMD EPYC).", "Our DFT code, r²SCAN+SOC single point with density of states (12 atoms, 108 k-points, 864-point k-mesh for the density of states): 2.4 min on 16 vCPUs (AMD EPYC).", "Together these used 15 vCPU-hours."]}}